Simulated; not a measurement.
{"formula": "CsMnZrF7", "space_group": "Cmcm", "property": "relaxed structure and formation energy", "method": {"name": "r²SCAN+U (U = 1.7 eV on Mn)", "program": "dft", "known_error": "On oxides and halides with a U in our tests, it missed measured formation enthalpies by 0.03 eV per atom and volumes by 1% on average. Its competing phases and elements may have used any of our builds. Put on one zero, their energies agreed within 0.13 meV per atom in nine of ten, but about one magnetic run in fifty ended in another state."}, "notes": ["A learned potential took the relaxation's first steps, and DFT finished it. No distortion of lower symmetry was looked for, except any that an order of spins or orbitals brings, so the crystal may be unstable against one.", "The hull is built from a list of measured and predicted phases of these elements, in the same method. Most of those were relaxed by a learned potential and then loosely by DFT, which in a few left the potential's cell as it was.", "The energies of the metals with a U, and of O₂, F₂ and Cl₂, each have a shift that is fitted to measured formation enthalpies.", "In our tests on fluorides of Cr and Co, the method favoured the metal's higher valence by about 0.2 eV per metal atom, which bears on the energy above the hull.", "A label such as F1 counts that element's sites, in the structure's order.", "The formation energy is relative to bcc Cs, Mn's fitted energy, ω-Zr (not its usual form) and F₂'s fitted energy.", "Our list of phases has no other structure of this formula, so none was compared.", "Its gap is called direct or indirect in the zone of the magnetic cell, which is twice as large as the crystal's primitive cell and folds its bands.", "In our tests on five chlorides and bromides, the gap in r²SCAN with a U was up to 1.5 eV too narrow. We have tested no fluoride, whose gap may be several eV too narrow.", "r²SCAN+U can choose the wrong magnetic order, or give one to a crystal that really has none."], "caution": "Some of these results are doubtful; see the notes after them.", "values": {"formation_energy_eV_per_atom": -3.59, "energy_above_hull_meV_per_atom": 0, "band_gap_eV": 4.84, "gap_is_direct": false, "least_direct_gap_eV": 4.86, "density_g_per_cm3": 4.33, "volume_Å3_per_atom": 15.8, "magnetic_order": "antiferromagnetic", "kind_of_order_is_decided_in_this_method": false, "net_moment_μB_per_formula_unit": 0.0, "dimensions_of_bonding": 3, "is_polar": false, "nearest_neighbours_Å": {"Zr–F": 2.04, "Mn–F": 2.13, "Cs–F": 2.97}, "neighbours": {"Cs": "10 F (4 at 2.97, 4 at 3.01 and 2 at 3.43 Å) [8 more F at 3.94 to 4.00 Å]", "Mn": "7 F at 2.13 to 2.29 Å [MnF₇ pentagonal bipyramid]", "Zr": "7 F at 2.04 to 2.12 Å [ZrF₇ pentagonal bipyramid]", "F1": "1 Zr at 2.06 Å and 1 Mn at 2.22 Å (Zr–F–Mn 180°)", "F2": "1 Zr at 2.04 Å, 1 Mn at 2.17 Å (Zr–F–Mn 176°) and 1 Cs at 3.43 Å", "F3 and F4": "1 Zr at 2.07 to 2.12 Å, 1 Mn at 2.13 to 2.29 Å (Zr–F–Mn 111 to 115°) and 2 Cs at 2.97 to 3.01 Å"}, "shortest_distances_of_other_pairs_Å": {"Mn–Zr": 3.6}, "lowest_mixture_of_other_formulas": [{"formula": "CsZrF5", "space_group": "Cmce", "share_of_atoms": 0.7, "formation_energy_eV_per_atom": -3.863, "structure_is_by_analogy": true}, {"formula": "MnF2", "space_group": "P4_2/mnm", "share_of_atoms": 0.3, "formation_energy_eV_per_atom": -2.953, "structure_is_from": "the Materials Project"}], "energy_above_that_mixture_meV_per_atom": 0}, "structure": {"cell": {"a": 6.652, "b": 11.301, "c": 8.406}, "sites": [["Cs", "4a", 0, 0, 0], ["Mn", "4c", 0, 0.3108, 0.25], ["Zr", "4c", 0, 0.6897, 0.25], ["F", "4c", 0, 0.507, 0.25], ["F", "8f", 0, 0.3037, 0.5075], ["F", "8g", 0.184, 0.843, 0.25], ["F", "8g", 0.1985, 0.1448, 0.25]], "relaxed_in": "r²SCAN+U (U = 1.7 eV on Mn)", "before_relaxation": {"source": "a guess, made by putting other elements into another crystal's structure, and relaxing or resizing it with learned potentials", "space_group": "Cmcm", "cell": {"a": 6.639, "b": 11.334, "c": 8.388}, "sites": [["Cs", "4a", 0, 0, 0], ["Mn", "4c", 0, 0.3106, 0.25], ["Zr", "4c", 0, 0.69, 0.25], ["F", "4c", 0, 0.5076, 0.25], ["F", "8f", 0, 0.3021, 0.5067], ["F", "8g", 0.1848, 0.8433, 0.25], ["F", "8g", 0.1978, 0.1455, 0.25]]}}, "notes_on_the_results": {"notes": ["The lowest orders that were compared lie within 1 meV per magnetic atom of each other, so in this method the crystal would order only below about 10 K, if at all, unless other pairs of spins couple more strongly.", "Through its 7 F, Mn shares edges with 2 Zr, and corners with 3 Zr. Through its 7 F, Zr shares edges with 2 Mn, and corners with 3 Mn. That count leaves out Cs.", "The relaxed crystal is itself among the listed phases, one built by analogy with a form of RbMnZrF₇.", "The magnetic order is undecided, since the lowest states are too close to rank with confidence.", "The gap depends on the order: in r²SCAN+U and on the same k-points, another state, with a net moment of 5.0 μB per formula unit, has a gap that is 0.28 eV narrower.", "Occupations of the d shells' natural orbitals, out of 1 for each spin, with U = 1.7 eV on Mn: Mn, majority 1.00 × 3, 0.99 × 2 and minority 0.06, 0.05, 0.04, 0.02 × 2."]}, "run_times": {"relaxation_and_ground_state": ["The learned potential PET-OMat, first guess at the structure, which DFT may not use (20 atoms): 11 s on 4 vCPUs (AMD EPYC).", "r²SCAN+U single point, 9 runs (spin-polarised): from 9 s (20 atoms, 24 k-points, light settings) to 28 s (40 atoms, 12 k-points, light settings) on 4 vCPUs (AMD EPYC), summing to 2.3 min.", "r²SCAN+U single point, 8 runs (spin-polarised): from 10 s (20 atoms, 144 k-points) to 29 s (40 atoms, 16 k-points, light settings) on 16 vCPUs, summing to 2.4 min.", "r²SCAN+U relaxation (20 atoms, 36 k-points, spin-polarised, 5 steps): 12 s on 16 vCPUs (Intel Xeon).", "r²SCAN+U single point with band energies, 2 runs (40 atoms, 72 k-points, spin-polarised): 84 s (bands at 34 k-points) and 2.8 min (bands at 80 k-points) on 16 vCPUs (Intel Xeon).", "Together these used 2.0 vCPU-hours."]}}